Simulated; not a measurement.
{"formula": "Ba3Pd8Pt", "space_group": "R-3m", "property": "relaxed structure and formation energy", "method": {"name": "r²SCAN", "program": "dft", "known_error": "On alloys and other crystals with few anions or none in our tests, it missed measured formation enthalpies by 0.05 eV per atom and volumes by 1.5% on average. Its competing phases and elements may have used any of our builds. Put on one zero, their energies agreed within 0.13 meV per atom in nine of ten, but about one magnetic run in fifty ended in another state."}, "notes": ["A learned potential took the relaxation's first steps, and DFT finished it. No distortion of lower symmetry was looked for, except any that an order of spins or orbitals brings, so the crystal may be unstable against one.", "The values with spin–orbit coupling rest on a further run, with no atom moved. All the others leave it out.", "The hull is built from a list of measured and predicted phases of these elements, in the same method. Most of those were relaxed by a learned potential and then loosely by DFT, which in a few left the potential's cell as it was.", "In our tests the cohesive energies of 22 transition metals missed by 0.4 eV per atom on average, and a compound carries its elements' errors in proportion.", "The states at the Fermi level are averaged over about 0.1 eV.", "A label such as Ba1 counts that element's sites, in the structure's order.", "The formation energy is relative to bcc Ba, fcc Pd (ferromagnetic in r²SCAN, unlike the real metal; the moments lower that metal by about 10 meV per Pd atom) and fcc Pt.", "Our list of phases has no other structure of this formula, so none was compared."], "structure": {"cell": {"a": 5.597, "c": 27.009}, "sites": [["Ba", "3a", 0, 0, 0], ["Ba", "6c", 0, 0, 0.1396], ["Pd", "6c", 0, 0, 0.3318], ["Pd", "18h", 0.1666, 0.8334, 0.4158], ["Pt", "3b", 0, 0, 0.5]], "relaxed_in": "r²SCAN", "before_relaxation": {"source": "a guess, made by putting other elements into another crystal's structure, and relaxing or resizing it with learned potentials", "space_group": "R-3m", "cell": {"a": 5.581, "c": 26.992}, "sites": [["Ba", "3a", 0, 0, 0], ["Ba", "6c", 0, 0, 0.1391], ["Pd", "6c", 0, 0, 0.3322], ["Pd", "18h", 0.1664, 0.8336, 0.4158], ["Pt", "3b", 0, 0, 0.5]]}}, "values": {"formation_energy_eV_per_atom": -0.546, "energy_above_hull_meV_per_atom": 0, "cohesive_energy_eV_per_atom": 4.26, "band_gap_eV": 0.0, "states_at_fermi_level_per_eV_per_atom": 0.82, "unenhanced_sommerfeld_coefficient_mJ_per_K2_per_mol_of_atoms": 1.93, "density_g_per_cm3": 9.92, "volume_Å3_per_atom": 20.35, "magnetic_order": "none", "formation_energy_with_spin_orbit_eV_per_atom": -0.536, "band_gap_with_spin_orbit_eV": 0.0, "states_at_fermi_level_with_spin_orbit_per_eV_per_atom": 0.8, "dimensions_of_bonding": 3, "is_polar": false, "nearest_neighbours_Å": {"Pd–Pd": 2.72, "Pd–Pt": 2.79, "Ba–Pd": 3.2}, "neighbours": {"Ba1": "18 Pd (6 at 3.23 and 12 at 3.58 Å) and 2 Ba at 3.77 Å", "Ba2": "9 Pd (6 at 3.20 and 3 at 3.41 Å), 3 Pt at 3.31 Å and 4 Ba (3 at 3.55 and 1 at 3.77 Å)", "Pd1": "9 Pd (3 at 2.72, 3 at 2.78 and 3 at 3.23 Å) and 3 Ba at 3.23 Å", "Pd2": "6 Pd (1 at 2.72, 1 at 2.78 and 4 at 2.80 Å), 1 Pt at 2.79 Å and 5 Ba (2 at 3.20, 1 at 3.41 and 2 at 3.58 Å) [icosahedron]", "Pt": "6 Pd at 2.79 Å and 6 Ba at 3.31 Å [icosahedron]"}, "lowest_mixture_of_other_formulas": [{"formula": "Ba2Pd7", "space_group": "R-3m", "share_of_atoms": 0.5, "formation_energy_eV_per_atom": -0.464, "structure_is_from": "Alexandria"}, {"formula": "Ba2Pd3Pt", "space_group": "R-3m", "share_of_atoms": 0.333, "formation_energy_eV_per_atom": -0.714, "structure_is_from": "our own calculations"}, {"formula": "BaPd4Pt", "space_group": "Cmmm", "share_of_atoms": 0.167, "formation_energy_eV_per_atom": -0.424, "structure_is_by_analogy": true}], "energy_above_that_mixture_meV_per_atom": -5}, "notes_on_the_results": {"notes": ["The relaxed crystal is itself among the listed phases, one built by analogy with a form of Ca₃Pd₈Pt.", "No lower state came from starting with parallel or opposed spins."]}, "run_times": {"relaxation_and_ground_state": ["The learned potential PET-MAD, first guess at the structure, which DFT may not use (12 atoms): 14 s on 4 vCPUs (AMD EPYC).", "r²SCAN single point, 13 runs (12 atoms): from 13 s (196 k-points, light settings) to 52 s (196 k-points, spin-polarised, light settings) on 4 vCPUs (AMD EPYC), summing to 6.4 min.", "r²SCAN single point, 5 runs (12 atoms, 196 k-points, spin-polarised, light settings): 16 to 40 s each on 16 vCPUs (AMD EPYC), summing to 2.2 min.", "r²SCAN relaxation (12 atoms, 196 k-points, 4 steps): 10 s on 16 vCPUs (AMD EPYC).", "r²SCAN single point with band energies (12 atoms, 196 k-points, bands at 98 k-points): 12 s on 16 vCPUs (AMD EPYC).", "r²SCAN single point with density of states (12 atoms, 108 k-points, 864-point k-mesh for the density of states): 13 s on 16 vCPUs (AMD EPYC).", "r²SCAN+SOC single point with density of states (12 atoms, 108 k-points, 864-point k-mesh for the density of states): 34 s on 16 vCPUs (AMD EPYC).", "Together these used 81 vCPU-minutes."]}}